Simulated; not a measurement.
{"formula": "Ba3MoN4", "space_group": "Pbca", "property": "electric field gradients and quadrupole couplings", "method": {"name": "r²SCAN", "program": "dft", "known_error": "In our tests on 74 crystals, 83 quadrupole couplings of various elements lay typically 10% from the measured ones, and within 25% four times in five, though small ones can be far off."}, "notes": ["The gradients are for atoms at rest. Vzz is the tensor's principal value of largest size. A coupling is the size of eQVzz/h, for the isotope's tabulated quadrupole moment Q (Stone, IAEA, INDC(NDS)-0833, 2021). A site's number counts its element's sites in the structure's order.", "The remaining notes are on the crystal's structure and ground state.", "The gap in r²SCAN is typically 20 to 30% too narrow, by our tests."], "structure": {"cell": {"a": 10.399, "b": 12.175, "c": 10.877}, "sites": [["Ba", "8c", 0.0313, 0.1054, 0.1256], ["Ba", "8c", 0.1252, 0.643, 0.0287], ["Ba", "8c", 0.1997, 0.1192, 0.7213], ["Mo", "8c", 0.198, 0.114, 0.4041], ["N", "8c", 0.0728, 0.0162, 0.3477], ["N", "8c", 0.1209, 0.2186, 0.5036], ["N", "8c", 0.1895, 0.5366, 0.5059], ["N", "8c", 0.2113, 0.6774, 0.273]], "relaxed_in": "r²SCAN", "starting_structure": "a calculated one from the Materials Project"}, "values": {"sites": {"Ba1": {"Vzz_1e21_V_per_m2": 10.4, "asymmetry": 0.58, "isotope": "137Ba", "quadrupole_coupling_size_MHz": 59.3, "highest_NQR_line_MHz": 31.3}, "Ba2": {"Vzz_1e21_V_per_m2": -12.8, "asymmetry": 0.59, "isotope": "137Ba", "quadrupole_coupling_size_MHz": 73.2, "highest_NQR_line_MHz": 38.7}, "Ba3": {"Vzz_1e21_V_per_m2": 9.66, "asymmetry": 0.2, "isotope": "137Ba", "quadrupole_coupling_size_MHz": 55.2, "highest_NQR_line_MHz": 27.8}, "Mo": {"Vzz_1e21_V_per_m2": -3.71, "asymmetry": 0.66, "isotope": "95Mo", "quadrupole_coupling_size_MHz": 1.97, "highest_NQR_line_MHz": 0.552}, "N1": {"Vzz_1e21_V_per_m2": 1.42, "asymmetry": 0.31, "Vzz_axis": "at 84° to its shortest bond (to Mo)", "isotope": "14N", "quadrupole_coupling_size_MHz": 0.701, "highest_NQR_line_MHz": 0.581}, "N2": {"Vzz_1e21_V_per_m2": -2.05, "asymmetry": 0.74, "Vzz_axis": "towards a neighbouring Mo", "isotope": "14N", "quadrupole_coupling_size_MHz": 1.01, "highest_NQR_line_MHz": 0.949}, "N3": {"Vzz_1e21_V_per_m2": -2.1, "asymmetry": 0.72, "Vzz_axis": "towards a neighbouring Mo", "isotope": "14N", "quadrupole_coupling_size_MHz": 1.04, "highest_NQR_line_MHz": 0.963}, "N4": {"Vzz_1e21_V_per_m2": -2.02, "asymmetry": 0.66, "Vzz_axis": "towards a neighbouring Mo", "isotope": "14N", "quadrupole_coupling_size_MHz": 0.999, "highest_NQR_line_MHz": 0.913}}}, "ground_state": {"method": "r²SCAN", "program": "dft", "energy_above_hull_meV_per_atom": 0, "magnetic_order": "none"}, "notes_on_the_results": {"notes": ["By Löwdin's projections, N2's p orbital along the axis of Vzz holds 1.37 electrons, and the two across it 1.37 each on average; N3's p orbital along the axis of Vzz holds 1.37 electrons, and the two across it 1.37 each on average; N4's p orbital along the axis of Vzz holds 1.38 electrons, and the two across it 1.37 each on average. These counts move charge from anions to cations, so they compare only between sites with like neighbours, and to about 0.03 electron. In our tests an imbalance of under 0.2 electron followed the gradient poorly."]}, "run_times": {"this_property": ["r²SCAN single point with electric field gradients (64 atoms, 36 k-points): 44 s on 16 vCPUs (AMD EPYC).", "r²SCAN single point (64 atoms, 36 k-points): 1.9 min on 16 vCPUs (Intel Xeon).", "Together these used 42 vCPU-minutes."]}}